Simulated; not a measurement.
{"formula": "CsMo3O9", "space_group": "C2/m", "property": "band gap", "method": {"name": "HSE06, without phonons or spin–orbit coupling", "program": "dft", "known_error": "We have no test on such magnets, and in our tests on 44 magnetic insulators of 3d metals HSE06 missed the measured gap by 0.7 eV on average."}, "notes": ["HSE06's band edges were sought on its k-mesh, at points where the ground state's bands lie at or near their edges, and where its own levels pointed to a narrower gap. So a place that symmetry doesn't fix is usually taken from those bands, and is only rough.", "An atomic sphere holds only a third to three quarters of a 4d or 5d ion's spin.", "Coordinates of k are in the reciprocal axes of the conventional cell.", "The remaining notes are on the crystal's structure and ground state.", "A real form can lie above another if it is made at high pressure or temperature. DFT can also misrank two forms, as r²SCAN puts rutile above anatase, and hcp Co above bcc.", "r²SCAN+U can choose the wrong magnetic order, or give one to a crystal that really has none."], "caution": "Some of these results are doubtful; see the notes after them.", "values": {"band_gap_eV": 1.17, "gap_type": "indirect, but nearly direct", "valence_top_at": "zone-boundary point k = (0.5, 0.5, 0)", "conduction_bottom_at": "near k = (0, 0.5, 0.34)", "least_direct_gap_eV": 1.18, "least_direct_gap_at": "zone-boundary point k = (0.5, 0.5, 0)", "sizes_of_the_largest_moments_within_atomic_spheres_μB": {"Mo": 0.1}}, "structure": {"cell": {"a": 16.443, "b": 7.68, "c": 6.435, "beta": 94.21}, "sites": [["Cs", "4i", 0.1987, 0, 0.8253], ["Mo", "4i", 0.3911, 0, 0.3525], ["Mo", "8j", 0.0531, 0.2394, 0.2702], ["O", "4g", 0, 0.2451, 0], ["O", "4i", 0.0322, 0, 0.2959], ["O", "4i", 0.2997, 0, 0.4605], ["O", "4i", 0.3669, 0, 0.0908], ["O", "4i", 0.4647, 0, 0.6915], ["O", "8j", 0.0731, 0.2643, 0.5913], ["O", "8j", 0.1519, 0.2315, 0.2195]], "relaxed_in": "r²SCAN+U (U = 2.7 eV on Mo)", "starting_structure": "a measured one from the Crystallography Open Database"}, "ground_state": {"method": "r²SCAN+U", "program": "dft", "energy_above_hull_meV_per_atom": 34, "band_gap_eV": 0.89, "magnetic_order": "antiferromagnetic"}, "notes_on_the_results": {"notes": ["HSE06 can hold up moments and open a false gap in a compound of a 4d or 5d metal that is really a metal, as many ruthenates and molybdates are.", "The remaining notes are on the crystal's structure and ground state.", "The crystal lies 34 meV per atom above another structure of this formula, one from our own calculations in space group P2_1."]}, "run_times": {"this_property": ["HSE06 single point with band energies (26 atoms, 24 k-points, bands at 3 k-points, spin-polarised): 2.1 min on 16 vCPUs (AMD EPYC).", "PBEsol+U single point (26 atoms, 9 k-points, spin-polarised): 17 s on 4 vCPUs (AMD EPYC).", "HSE06 single point (26 atoms, 24 k-points, spin-polarised): 76 s on 16 vCPUs (AMD EPYC).", "Together these used 56 vCPU-minutes."]}}